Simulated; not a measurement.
{"formula": "Sc4Mg3In2", "space_group": "P-3m1", "property": "Bader charges", "method": {"name": "r²SCAN, with Bader's analysis of the density", "program": "our DFT code", "known_error": "In our tests on over 100 crystals, our DFT code's and VASP's mean charges of an element differed by 0.01 e in the median, and by about 0.3 e at most, in perchlorates, where our DFT code's match a calculation with all the electrons."}, "notes": ["Sites are numbered by element in the order of the structure's list, and are given only where an element's atoms differ by 0.05 e or more.", "A Bader charge is not an oxidation state: in a salt it's usually smaller, and in an alloy it also counts how the atoms share the space.", "Our own script averages the atoms' charges, and gives any maximum of the density on a bond between two like atoms of a non-metal or metalloid to those atoms.", "Electrons between the atoms, as in an electride, count as an atom's unless the density has a maximum there."], "caution": "Some of these results are doubtful; see the notes after them.", "structure": {"cell": {"a": 4.993, "c": 9.55}, "sites": [["Sc", "2c", 0, 0, 0.3276], ["Sc", "2d", "1/3", "2/3", 0.1291], ["Mg", "1a", 0, 0, 0], ["Mg", "2d", "1/3", "2/3", 0.4843], ["In", "2d", "1/3", "2/3", 0.8048]], "relaxed_in": "r²SCAN", "starting_structure": "a calculated one from the Alexandria database"}, "values": {"mean_charges_e": {"Sc": 0.99, "Mg": null, "In": -2.85}, "charges_of_unlike_sites_e": {"Sc1": 0.73, "Sc2": 1.26}, "mean_basin_volumes_Å3": {"Sc": 17.3, "Mg": 13.4, "In": 45.2}, "electrons_outside_the_atoms_per_formula_unit": null}, "ground_state": {"method": "r²SCAN", "program": "our DFT code", "energy_above_hull_meV_per_atom": 45, "magnetic_order": "none"}, "notes_on_the_results": {"notes": ["The density has maxima away from the nuclei, whose 0.70 electrons per formula unit belong to no atom.", "Some are so faint that a small change of the density could remove them. Mg has +0.81 e with them and about +0.58 without, so its charge is not settled.", "The basins leave out 3% of the cell, where the density is under 0.001 electrons per bohr³ or belongs to no atom."]}, "run_times": {"this_property": ["Our DFT code, r²SCAN single point with Bader charges (9 atoms, 576 k-points): 30 s on 4 vCPUs (AMD EPYC)."]}}